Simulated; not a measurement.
{"formula": "Mg2Ag5In3", "space_group": "C2/m", "property": "relaxed structure and formation energy", "method": {"name": "r²SCAN", "program": "dft", "known_error": "On alloys and other crystals with few anions or none in our tests, it missed measured formation enthalpies by 0.05 eV per atom and volumes by 1.5% on average. Its competing phases and elements may have used any of our builds. Put on one zero, their energies agreed within 0.13 meV per atom in nine of ten, but about one magnetic run in fifty ended in another state."}, "notes": ["The hull is built from a list of measured and predicted phases of these elements, in the same method. Most of those were relaxed by a learned potential and then loosely by DFT, which in a few left the potential's cell as it was.", "In our tests the cohesive energies of 22 transition metals missed by 0.4 eV per atom on average, and a compound carries its elements' errors in proportion.", "The states at the Fermi level are averaged over about 0.1 eV.", "A label such as Ag1 counts that element's sites, in the structure's order.", "The formation energy is relative to hcp Mg, fcc Ag and tetragonal In.", "Our list of phases has no other structure of this formula, so none was compared."], "structure": {"cell": {"a": 9.908, "b": 4.658, "c": 8.823, "beta": 94.05}, "sites": [["Mg", "4i", 0.4566, 0, 0.2165], ["Ag", "2a", 0, 0, 0], ["Ag", "4i", 0.1679, 0, 0.2627], ["Ag", "4i", 0.3372, 0, 0.5333], ["In", "2c", 0, 0, 0.5], ["In", "4i", 0.2486, 0, 0.8755]], "relaxed_in": "r²SCAN", "before_relaxation": {"source": "a calculated one from the Alexandria database", "space_group": "C2/m", "cell": {"a": 10.265, "b": 4.702, "c": 8.699, "beta": 92.85}, "sites": [["Mg", "4i", 0.4616, 0, 0.2142], ["Ag", "2a", 0, 0, 0], ["Ag", "4i", 0.1704, 0, 0.2595], ["Ag", "4i", 0.3378, 0, 0.5327], ["In", "2c", 0, 0, 0.5], ["In", "4i", 0.2409, 0, 0.8713]]}}, "values": {"formation_energy_eV_per_atom": -0.069, "energy_above_hull_meV_per_atom": 70, "cohesive_energy_eV_per_atom": 2.57, "band_gap_eV": 0.0, "states_at_fermi_level_per_eV_per_atom": 0.28, "unenhanced_sommerfeld_coefficient_mJ_per_K2_per_mol_of_atoms": 0.66, "density_g_per_cm3": 7.62, "volume_Å3_per_atom": 20.31, "magnetic_order": "none", "dimensions_of_bonding": 3, "is_polar": false, "nearest_neighbours_Å": {"Ag–Ag": 2.76, "Ag–In": 2.76, "Mg–Ag": 2.9}, "neighbours": {"Mg": "7 Ag at 2.90 to 3.14 Å and 6 In at 3.09 to 3.52 Å", "Ag1": "2 Ag at 2.76 Å, 2 In at 2.77 Å and 4 Mg at 3.06 Å", "Ag2": "4 Ag (1 at 2.76, 1 at 2.82 and 2 at 2.95 Å), 3 In (1 at 2.76 and 2 at 2.78 Å) and 3 Mg (1 at 2.92 and 2 at 3.14 Å)", "Ag3": "6 Ag (5 at 2.82 to 2.95 and 1 at 3.32 Å), 4 In (2 at 2.86, 1 at 3.20 and 1 at 3.33 Å) and 2 Mg at 2.90 and 3.11 Å [distorted anticuboctahedron]", "In1": "8 Ag (2 at 2.76, 4 at 2.86 and 2 at 3.33 Å) and 4 Mg at 3.42 Å", "In2": "7 Ag (3 at 2.77 to 2.78 and 4 at 3.20 to 3.56 Å), 4 Mg (1 at 3.09, 2 at 3.16 and 1 at 3.52 Å) and 2 In at 3.20 Å"}, "shortest_distances_of_other_pairs_Å": {"Mg–Mg": 3.97}, "lowest_mixture_of_other_formulas": [{"formula": "MgAg2In", "space_group": "Fm-3m", "share_of_atoms": 0.8, "formation_energy_eV_per_atom": -0.159, "structure_is_from": "the Materials Project"}, {"formula": "AgIn2", "space_group": "Fm-3m", "share_of_atoms": 0.12, "formation_energy_eV_per_atom": -0.066, "structure_is_by_analogy": true}, {"formula": "Ag3In", "space_group": "Pmmn", "share_of_atoms": 0.08, "formation_energy_eV_per_atom": -0.054, "structure_is_by_analogy": true}], "energy_above_that_mixture_meV_per_atom": 70}, "notes_on_the_results": {"notes": ["DFT reaches this structure both by itself and after a learned potential has taken the relaxation's first steps. No distortion of lower symmetry was looked for, except any that an order of spins or orbitals brings, so the crystal may be unstable against one.", "The AgIn₂ in the mixture lies 19 meV per atom below a measured form, which is in space group I4/mcm (COD 1509415).", "No lower state came from starting with parallel spins."]}, "run_times": {"relaxation_and_ground_state": ["The learned potential PET-MAD, first guess at the structure, which DFT may not use (10 atoms): 16 s on 4 vCPUs (AMD EPYC).", "r²SCAN single point, 3 runs (10 atoms): from 13 s (160 k-points, light settings) to 22 s (48 k-points, spin-polarised) on 4 vCPUs (Intel Xeon), summing to 56 s.", "r²SCAN single point, 3 runs (10 atoms): from 7 s to 11 s (both of those: 160 k-points, spin-polarised, light settings) on 16 vCPUs, summing to 26 s.", "r²SCAN relaxation, 4 runs (10 atoms): from 7 s (72 k-points, 5 steps) to 29 s (243 k-points, 15 steps) on 16 vCPUs (AMD EPYC), summing to 64 s.", "r²SCAN single point with band energies (10 atoms, 240 k-points, bands at 324 k-points): 11 s on 16 vCPUs (AMD EPYC).", "Together these used 32 vCPU-minutes."]}}